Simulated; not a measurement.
{"formula": "Hf2VPt", "space_group": "P4/mmm", "property": "optical response and colour of a metal", "method": {"name": "r²SCAN", "program": "dft", "known_error": "In our tests on 21 metals, its reflectance near 633 nm missed the measured one by 4 percentage points in the median, but by 19 to 28 in copper, TiN and AuAl₂, and in an earlier test by 38 in VN."}, "notes": ["The spectrum is that of independent particles, without local fields or spin–orbit coupling. The free electrons' damping isn't calculated, but taken as 0.1 eV. The transitions between bands are smeared by 0.1 eV, and their lifetimes, which would smooth peaks and dips, are left out.", "A reflectance is a flat surface's at normal incidence, and the colour is that of its mirror reflection in daylight. They and ε are means over polarisations. The film is free-standing and has that mean ε, and the sunlight is AM1.5G. The sphere is far smaller than the wavelength, and a value for a range is a mean over photon energy.", "These are the figures of the magnetic order that is given, and can change much with that order. The plasma energy and colour can be far off if the moments are false.", "The lowest plasmon is taken as the first energy at which ε₁ rises through zero with an ε₂ under 2, or under 5 if that zero is sharp. The strongest peak of energy loss can lie far higher. Over 8 eV ε₁ often grazes zero, so the plasmon can be many eV wide, and another zero could have counted. Its energy hasn't been tested against measurement.", "The remaining notes are on the crystal's structure and ground state.", "r²SCAN can give a metal moments that are too large, or that the real one lacks, and can choose the wrong order."], "structure": {"cell": {"a": 3.37, "c": 6.365}, "sites": [["Hf", "2g", 0, 0, 0.248], ["V", "1c", 0.5, 0.5, 0], ["Pt", "1d", 0.5, 0.5, 0.5]], "relaxed_in": "r²SCAN", "starting_structure": "a calculated one from the Alexandria database"}, "values": {"unscreened_plasma_energy_of_free_electrons_eV": 4.33, "least_unscreened_plasma_energy_over_polarisations_eV": 3.64, "polarisation_of_plasmon_and_onset": "across c", "lowest_plasmon_eV": 13.48, "interband_onset_eV": null, "reflectance_percent": {"450 nm": 45, "550 nm": 53, "633 nm": 53, "650 nm": 54}, "permittivity_at_633_nm": {"ε1": 2.8, "ε2": 22}, "interband_ε2": {"0.5 eV": 52, "0.75 eV": 33, "1 eV": 23, "1.25 eV": 18, "1.5 eV": 21, "2 eV": 22, "3 eV": 15, "5 eV": 10}, "colour_CIELAB": {"L*": 78, "a*": -3, "b*": 7, "C*": 8}, "sunlight_absorbed_by_an_opaque_piece_percent": 45, "daylight_through_a_10_nm_film_percent": 22, "width_of_hyperbolic_range_eV": 0.0, "absorption_of_a_small_sphere_in_water_um2_per_um3": {"400 to 700 nm": 14, "700 to 1350 nm": 5.7}, "mean_interband_ε2_from_800_to_2500_nm": 27}, "ground_state": {"method": "r²SCAN", "program": "dft", "energy_above_hull_meV_per_atom": 59, "magnetic_order": "ferromagnetic"}, "notes_on_the_results": {"notes": ["The free electrons' plasma energy is 4.33 eV (4.6 across c and 3.6 along c). The plasmon is given for light polarised across c, where the crystal conducts best. That polarisation's ε₁ first rises through zero at 1.25 eV, but with an ε₂ of 17 that is too damped to count as a plasmon. The lowest zero that is sharp, or has little loss, is the plasmon at 13.48 eV.", "Up to 8 eV, the mean ε₂ of the transitions between bands has a local peak of 24 at 1.7 eV. For light polarised across c, the ε₂ of the transitions between bands is already over 1 at 0.3 eV, the lowest energy that is looked at, so no onset is given. A clear window, in which it stays under 1 just above the plasmon, is looked for only where the plasmon lies under 5 eV.", "At 633 nm, depending on the polarisation, it reflects 55% across c and 50% along c, a contrast of 5 points.", "The absorption of a small sphere of it in water has no strong, clear peak between 0.5 and 5 eV, but rises to 48 μm² per μm³ by 5 eV. The sphere's plasmon needs ε₁ near −3.5 and a small ε₂.", "From 2.19 eV to 2.62 eV, ε₁ is negative for one polarisation and positive for another, and that is the widest of several such stretches. But to count as hyperbolic it has to be larger in size than ε₂ in both, and no such range is 0.05 eV wide. Within that stretch it comes nearest at 2.48 eV, where ε is −2.7 + 16i across c and 3.7 + 16i along c."]}, "run_times": {"this_property": ["r²SCAN single point with independent-particle optics (4 atoms, 3,200 k-points, 800-point k-mesh for the optics, 86 bands, k·p interpolation between the k-points, spin-polarised): 2.2 min on 4 vCPUs (Intel Xeon)."]}}